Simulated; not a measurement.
{"material": "amorphous Ge₀.₆Mg₀.₄O₁.₆ on GaN", "family": "amorphous insulators on GaN and silicon carbide", "design": {"channel": "GaN", "host": "Ge", "guest": "Mg", "share": 0.4, "nitrogen": 0}, "what": "one periodic stack of amorphous Ge₀.₆Mg₀.₄O₁.₆ and GaN(0001), with two interfaces", "formula": "Ga120Mg19Ge29H18N120O86", "method": "Quenched from the melt with the learned potential PET-MAD, and partly relaxed in r²SCAN with the channel's inner planes held. The barriers use this stack's line-up, HSE06 edges for the channel, and dielectric-dependent PBE0 edges for the vibrating glass. The channel is two mirrored halves, whose backs are capped with hydrogen and face each other across a gap.", "check_against_measurements": {"summary": "Barriers for holes were compared with 18 photoemission values from three groups, mostly of simple oxides on GaN. A change of insulator within one group's values was 0.63 eV off, against 1.03 eV for predicting no change, but among the metal oxides alone it was hardly better than predicting no change. Barriers for electrons failed the same check (1.6 eV off, no better than no change), and oxynitrides, the interface's own dipole and the other properties are unchecked.", "properties": {"barrier for holes": {"bar": "missed, with an error in a change of 0.63 eV, where 0.5 was allowed and predicting no change gives 1.03", "least_change_taken_as_resolved": "0.65 eV"}}, "failed": {"barrier for electrons": "an error in a change of 1.63 eV, against a bar of 0.50 and 1.60 for predicting no change"}}, "caveats": ["The hybrid's gaps of these glasses can miss those of real films by about 2 eV either way. Silica's is 9.9 eV against a measured 8.9 (Afanas'ev and Stesmans, 2000), and MgO's barriers on GaN are 2.3 eV for holes and 0.1 for electrons, against a measured 1.2 and 2.8 (Supardan and colleagues, 2019)."], "caution": "Some of these results are doubtful; see the notes after them.", "quench_ps": 14.1, "barriers_ev": {"electrons": 1.547, "holes": 1.401}, "r2scan_gap_at_one_k_point_ev": 2.066, "largest_force_left_ev_angstrom": 0.052, "structure_from_learned_potential": {"lattice_angstrom": [[9.567, 5.524, 0.0], [-9.567, 5.524, 0.0], [0.0, 0.0, 48.316]], "sites_fractional": [["Ga", 0.0026, 0.4968, 0.5809], ["Ga", 0.1652, 0.8299, 0.5829], ["Ga", 0.0049, 0.0027, 0.5791], ["Ga", 0.1737, 0.3374, 0.5813], ["Ga", 0.3384, 0.6701, 0.5801], ["Ga", 0.3359, 0.168, 0.5815], ["Ga", 0.5041, 0.5055, 0.5779], ["Ga", 0.6729, 0.8369, 0.5802], ["Ga", 0.5062, 0.0071, 0.5803], ["Ga", 0.6693, 0.3345, 0.5797], ["Ga", 0.8381, 0.6695, 0.5818], ["Ga", 0.8387, 0.169, 0.579], ["N", 0.1693, 0.6661, 0.5682], ["N", 0.3334, 0.9972, 0.5686], ["N", 0.1721, 0.1704, 0.5675], ["N", 0.3369, 0.5042, 0.5663], ["N", 0.5053, 0.8385, 0.5679], ["N", 0.5026, 0.3356, 0.5674], ["N", 0.6745, 0.6716, 0.5673], ["N", 0.8365, 0.0012, 0.5661], ["N", 0.6715, 0.1709, 0.5667], ["N", 0.8368, 0.5022, 0.5681], ["N", 0.003, 0.8332, 0.5677], ["N", 0.0065, 0.3337, 0.5669], ["Ga", 0.167, 0.6668, 0.5275], ["Ga", 0.3326, 0.999, 0.5277], ["Ga", 0.1677, 0.1677, 0.5272], ["Ga", 0.333, 0.5003, 0.5265], ["Ga", 0.5008, 0.834, 0.5272], ["Ga", 0.4999, 0.3329, 0.5269], ["Ga", 0.6686, 0.668, 0.5268], ["Ga", 0.8336, 1.0, 0.5264], ["Ga", 0.6673, 0.1671, 0.5265], ["Ga", 0.834, 0.5006, 0.5273], ["Ga", 0.0005, 0.8329, 0.5273], ["Ga", 0.0014, 0.3335, 0.5269], ["N", 0.0, 0.5, 0.5137], ["N", 0.1667, 0.8333, 0.5137], ["N", 0.0, 0.0, 0.5137], ["N", 0.1667, 0.3333, 0.5137], ["N", 0.3333, 0.6667, 0.5137], ["N", 0.3333, 0.1667, 0.5137], ["N", 0.5, 0.5, 0.5137], ["N", 0.6667, 0.8333, 0.5137], ["N", 0.5, 0.0, 0.5137], ["N", 0.6667, 0.3333, 0.5137], ["N", 0.8333, 0.6667, 0.5137], ["N", 0.8333, 0.1667, 0.5137], ["Ga", 0.0, 0.5, 0.4732], ["Ga", 0.1667, 0.8333, 0.4732], ["Ga", 0.0, 0.0, 0.4732], ["Ga", 0.1667, 0.3333, 0.4732], ["Ga", 0.3333, 0.6667, 0.4732], ["Ga", 0.3333, 0.1667, 0.4732], ["Ga", 0.5, 0.5, 0.4732], ["Ga", 0.6667, 0.8333, 0.4732], ["Ga", 0.5, 0.0, 0.4732], ["Ga", 0.6667, 0.3333, 0.4732], ["Ga", 0.8333, 0.6667, 0.4732], ["Ga", 0.8333, 0.1667, 0.4732], ["N", 0.1667, 0.6667, 0.46], ["N", 0.3333, 1.0, 0.46], ["N", 0.1667, 0.1667, 0.46], ["N", 0.3333, 0.5, 0.46], ["N", 0.5, 0.8333, 0.46], ["N", 0.5, 0.3333, 0.46], ["N", 0.6667, 0.6667, 0.46], ["N", 0.8333, 1.0, 0.46], ["N", 0.6667, 0.1667, 0.46], ["N", 0.8333, 0.5, 0.46], ["N", 0.0, 0.8333, 0.46], ["N", 1.0, 0.3333, 0.46], ["Ga", 0.1667, 0.6667, 0.4194], ["Ga", 0.3333, 1.0, 0.4194], ["Ga", 0.1667, 0.1667, 0.4194], ["Ga", 0.3333, 0.5, 0.4194], ["Ga", 0.5, 0.8333, 0.4194], ["Ga", 0.5, 0.3333, 0.4194], ["Ga", 0.6667, 0.6667, 0.4194], ["Ga", 0.8333, 1.0, 0.4194], ["Ga", 0.6667, 0.1667, 0.4194], ["Ga", 0.8333, 0.5, 0.4194], ["Ga", 0.0, 0.8333, 0.4194], ["Ga", 1.0, 0.3333, 0.4194], ["N", 0.0, 0.5, 0.4062], ["N", 0.1667, 0.8333, 0.4062], ["N", 0.0, 0.0, 0.4062], ["N", 0.1667, 0.3333, 0.4062], ["N", 0.3333, 0.6667, 0.4062], ["N", 0.3333, 0.1667, 0.4062], ["N", 0.5, 0.5, 0.4062], ["N", 0.6667, 0.8333, 0.4062], ["N", 0.5, 0.0, 0.4062], ["N", 0.6667, 0.3333, 0.4062], ["N", 0.8333, 0.6667, 0.4062], ["N", 0.8333, 0.1667, 0.4062], ["Ga", 0.0, 0.5, 0.3657], ["Ga", 0.1667, 0.8333, 0.3657], ["Ga", 0.0, 0.0, 0.3657], ["Ga", 0.1667, 0.3333, 0.3657], ["Ga", 0.3333, 0.6667, 0.3657], ["Ga", 0.3333, 0.1667, 0.3657], ["Ga", 0.5, 0.5, 0.3657], ["Ga", 0.6667, 0.8333, 0.3657], ["Ga", 0.5, 0.0, 0.3657], ["Ga", 0.6667, 0.3333, 0.3657], ["Ga", 0.8333, 0.6667, 0.3657], ["Ga", 0.8333, 0.1667, 0.3657], ["N", 0.1667, 0.6667, 0.3524], ["N", 0.3333, 1.0, 0.3524], ["N", 0.1667, 0.1667, 0.3524], ["N", 0.3333, 0.5, 0.3524], ["N", 0.5, 0.8333, 0.3524], ["N", 0.5, 0.3333, 0.3524], ["N", 0.6667, 0.6667, 0.3524], ["N", 0.8333, 1.0, 0.3524], ["N", 0.6667, 0.1667, 0.3524], ["N", 0.8333, 0.5, 0.3524], ["N", 0.0, 0.8333, 0.3524], ["N", 1.0, 0.3333, 0.3524], ["H", 0.3333, 1.0, 0.3313], ["H", 0.1667, 0.1667, 0.3313], ["H", 0.3333, 0.5, 0.3313], ["H", 0.5, 0.8333, 0.3313], ["H", 0.6667, 0.6667, 0.3313], ["H", 0.6667, 0.1667, 0.3313], ["H", 0.8333, 0.5, 0.3313], ["H", 0.0, 0.8333, 0.3313], ["H", 1.0, 0.3333, 0.3313], ["Ga", 0.0028, 0.5003, 0.0017], ["Ga", 0.1587, 0.8273, 0.9996], ["Ga", 0.9977, 0.0049, 0.0001], ["Ga", 0.1635, 0.3327, 0.9991], ["Ga", 0.3349, 0.671, 0.9988], ["Ga", 0.3296, 0.1615, 0.998], ["Ga", 0.4986, 0.5008, 0.0062], ["Ga", 0.6662, 0.8437, 0.0008], ["Ga", 0.4948, 0.9981, 0.9977], ["Ga", 0.6712, 0.336, 0.9996], ["Ga", 0.8321, 0.672, 0.0016], ["Ga", 0.8315, 0.166, 0.999], ["N", 0.1678, 0.6665, 0.0137], ["N", 0.3283, 0.996, 0.0123], ["N", 0.169, 0.1694, 0.0124], ["N", 0.3303, 0.4991, 0.0127], ["N", 0.4961, 0.8361, 0.0136], ["N", 0.4997, 0.332, 0.0117], ["N", 0.6633, 0.6703, 0.0135], ["N", 0.835, 0.0054, 0.0148], ["N", 0.6629, 0.1644, 0.012], ["N", 0.8351, 0.5049, 0.0134], ["N", 0.9991, 0.839, 0.0137], ["N", 0.9989, 0.3318, 0.014], ["Ga", 0.1673, 0.667, 0.0537], ["Ga", 0.333, 0.9989, 0.0529], ["Ga", 0.1671, 0.167, 0.0531], ["Ga", 0.3308, 0.5, 0.054], ["Ga", 0.4991, 0.8341, 0.0535], ["Ga", 0.4998, 0.3311, 0.0538], ["Ga", 0.6677, 0.6689, 0.0545], ["Ga", 0.8342, 0.0015, 0.0541], ["Ga", 0.6662, 0.165, 0.0529], ["Ga", 0.8339, 0.5005, 0.0538], ["Ga", 0.001, 0.8351, 0.0538], ["Ga", 0.9996, 0.3323, 0.0538], ["N", 0.0, 0.5, 0.067], ["N", 0.1667, 0.8333, 0.067], ["N", 0.0, 0.0, 0.067], ["N", 0.1667, 0.3333, 0.067], ["N", 0.3333, 0.6667, 0.067], ["N", 0.3333, 0.1667, 0.067], ["N", 0.5, 0.5, 0.067], ["N", 0.6667, 0.8333, 0.067], ["N", 0.5, 0.0, 0.067], ["N", 0.6667, 0.3333, 0.067], ["N", 0.8333, 0.6667, 0.067], ["N", 0.8333, 0.1667, 0.067], ["Ga", 0.0, 0.5, 0.1075], ["Ga", 0.1667, 0.8333, 0.1075], ["Ga", 0.0, 0.0, 0.1075], ["Ga", 0.1667, 0.3333, 0.1075], ["Ga", 0.3333, 0.6667, 0.1075], ["Ga", 0.3333, 0.1667, 0.1075], ["Ga", 0.5, 0.5, 0.1075], ["Ga", 0.6667, 0.8333, 0.1075], ["Ga", 0.5, 0.0, 0.1075], ["Ga", 0.6667, 0.3333, 0.1075], ["Ga", 0.8333, 0.6667, 0.1075], ["Ga", 0.8333, 0.1667, 0.1075], ["N", 0.1667, 0.6667, 0.1208], ["N", 0.3333, 1.0, 0.1208], ["N", 0.1667, 0.1667, 0.1208], ["N", 0.3333, 0.5, 0.1208], ["N", 0.5, 0.8333, 0.1208], ["N", 0.5, 0.3333, 0.1208], ["N", 0.6667, 0.6667, 0.1208], ["N", 0.8333, 1.0, 0.1208], ["N", 0.6667, 0.1667, 0.1208], ["N", 0.8333, 0.5, 0.1208], ["N", 0.0, 0.8333, 0.1208], ["N", 1.0, 0.3333, 0.1208], ["Ga", 0.1667, 0.6667, 0.1613], ["Ga", 0.3333, 1.0, 0.1613], ["Ga", 0.1667, 0.1667, 0.1613], ["Ga", 0.3333, 0.5, 0.1613], ["Ga", 0.5, 0.8333, 0.1613], ["Ga", 0.5, 0.3333, 0.1613], ["Ga", 0.6667, 0.6667, 0.1613], ["Ga", 0.8333, 1.0, 0.1613], ["Ga", 0.6667, 0.1667, 0.1613], ["Ga", 0.8333, 0.5, 0.1613], ["Ga", 0.0, 0.8333, 0.1613], ["Ga", 1.0, 0.3333, 0.1613], ["N", 0.0, 0.5, 0.1745], ["N", 0.1667, 0.8333, 0.1745], ["N", 0.0, 0.0, 0.1745], ["N", 0.1667, 0.3333, 0.1745], ["N", 0.3333, 0.6667, 0.1745], ["N", 0.3333, 0.1667, 0.1745], ["N", 0.5, 0.5, 0.1745], ["N", 0.6667, 0.8333, 0.1745], ["N", 0.5, 0.0, 0.1745], ["N", 0.6667, 0.3333, 0.1745], ["N", 0.8333, 0.6667, 0.1745], ["N", 0.8333, 0.1667, 0.1745], ["Ga", 0.0, 0.5, 0.215], ["Ga", 0.1667, 0.8333, 0.215], ["Ga", 0.0, 0.0, 0.215], ["Ga", 0.1667, 0.3333, 0.215], ["Ga", 0.3333, 0.6667, 0.215], ["Ga", 0.3333, 0.1667, 0.215], ["Ga", 0.5, 0.5, 0.215], ["Ga", 0.6667, 0.8333, 0.215], ["Ga", 0.5, 0.0, 0.215], ["Ga", 0.6667, 0.3333, 0.215], ["Ga", 0.8333, 0.6667, 0.215], ["Ga", 0.8333, 0.1667, 0.215], ["N", 0.1667, 0.6667, 0.2283], ["N", 0.3333, 1.0, 0.2283], ["N", 0.1667, 0.1667, 0.2283], ["N", 0.3333, 0.5, 0.2283], ["N", 0.5, 0.8333, 0.2283], ["N", 0.5, 0.3333, 0.2283], ["N", 0.6667, 0.6667, 0.2283], ["N", 0.8333, 1.0, 0.2283], ["N", 0.6667, 0.1667, 0.2283], ["N", 0.8333, 0.5, 0.2283], ["N", 0.0, 0.8333, 0.2283], ["N", 1.0, 0.3333, 0.2283], ["H", 0.3333, 1.0, 0.2494], ["H", 0.1667, 0.1667, 0.2494], ["H", 0.3333, 0.5, 0.2494], ["H", 0.5, 0.8333, 0.2494], ["H", 0.6667, 0.6667, 0.2494], ["H", 0.6667, 0.1667, 0.2494], ["H", 0.8333, 0.5, 0.2494], ["H", 0.0, 0.8333, 0.2494], ["H", 1.0, 0.3333, 0.2494], ["O", 0.7792, 0.2666, 0.6609], ["Ge", 0.62, 0.2037, 0.7849], ["Mg", 0.6422, 0.4866, 0.6363], ["O", 0.5694, 0.4645, 0.7879], ["O", 0.702, 0.3892, 0.8785], ["O", 0.6434, 0.0973, 0.8768], ["O", 0.5406, 0.022, 0.6189], ["O", 0.0502, 0.7765, 0.872], ["O", 0.8363, 0.1537, 0.617], ["O", 0.3523, 0.5408, 0.9057], ["O", 0.9994, 0.3729, 0.7449], ["O", 0.4999, 0.1798, 0.9148], ["O", 0.9827, 0.3918, 0.8003], ["O", 0.2504, 0.5133, 0.816], ["O", 0.3103, 0.7914, 0.8106], ["O", 0.2145, 0.1251, 0.6693], ["Mg", 0.6661, 0.7806, 0.8373], ["O", 0.8182, 0.3001, 0.9133], ["O", 0.157, 0.369, 0.8647], ["Ge", 0.9866, 0.7136, 0.6416], ["Mg", 0.1915, 0.5199, 0.9425], ["O", 0.8792, 0.0348, 0.665], ["O", 0.3567, 0.5529, 0.6664], ["Ge", 0.5646, 0.9336, 0.752], ["O", 0.1521, 0.33, 0.9599], ["Ge", 0.117, 0.9176, 0.8968], ["Mg", 0.4672, 0.9997, 0.6933], ["O", 0.6909, 0.8608, 0.6193], ["O", 0.8618, 0.2063, 0.9607], ["O", 0.6186, 0.8105, 0.7563], ["O", 0.5172, 0.5364, 0.6159], ["Ge", 0.0859, 0.3989, 0.8304], ["O", 0.2906, 0.6689, 0.8599], ["Ge", 0.7439, 0.996, 0.6917], ["O", 0.6934, 0.2942, 0.7531], ["O", 0.8806, 0.542, 0.7786], ["Ge", 0.9423, 0.4143, 0.6508], ["Ge", 0.1473, 0.9577, 0.6859], ["O", 0.6244, 0.0453, 0.7801], ["O", 0.9972, 0.4615, 0.6175], ["Ge", 0.0553, 0.9781, 0.7483], ["O", 0.3731, 0.674, 0.6183], ["O", 0.1168, 0.778, 0.9629], ["O", 0.0578, 0.7629, 0.8187], ["Ge", 0.2189, 0.5253, 0.8829], ["O", 0.1037, 0.5262, 0.9068], ["Mg", 0.8078, 0.2269, 0.7338], ["O", 0.3425, 0.1461, 0.6182], ["Ge", 0.4956, 0.9339, 0.87], ["O", 0.6421, 0.5944, 0.7402], ["O", 0.8838, 0.8404, 0.7513], ["O", 0.9717, 0.8437, 0.9201], ["Ge", 0.9348, 0.7632, 0.8409], ["O", 0.3223, 0.1407, 0.9604], ["O", 0.9395, 0.5645, 0.6629], ["O", 0.1655, 0.07, 0.8786], ["O", 0.143, 0.649, 0.7625], ["Ge", 0.6299, 0.1778, 0.6392], ["O", 0.8909, 0.555, 0.9257], ["Ge", 0.7253, 0.7704, 0.7342], ["O", 0.6924, 0.2905, 0.8147], ["O", 0.4443, 0.1671, 0.7869], ["Ge", 0.9654, 0.7139, 0.9436], ["O", 0.7978, 0.5904, 0.8396], ["Mg", 0.9207, 0.4865, 0.8873], ["Ge", 0.3837, 0.0575, 0.9389], ["O", 0.6259, 0.7252, 0.9253], ["O", 0.8297, 0.7064, 0.9643], ["O", 0.8284, 0.649, 0.6213], ["Mg", 0.8584, 0.4683, 0.8202], ["Mg", 0.7056, 0.4817, 0.7603], ["O", 0.23, 0.6206, 0.7069], ["Ge", 0.2778, 0.6575, 0.7418], ["O", 0.2173, 0.3639, 0.6187], ["O", 0.4933, 0.1431, 0.6638], ["O", 0.7093, 0.8269, 0.7015], ["O", 0.0565, 0.3793, 0.6705], ["Ge", 0.5238, 0.6786, 0.8967], ["O", 0.4914, 0.8298, 0.8996], ["Ge", 0.2148, 0.4745, 0.6897], ["Mg", 0.8021, 0.8521, 0.9435], ["Mg", 0.1733, 0.3404, 0.7506], ["O", 0.5387, 0.8549, 0.8436], ["O", 0.1755, 0.9394, 0.7588], ["O", 0.475, 0.3811, 0.6585], ["Mg", 0.0589, 0.1675, 0.874], ["O", 0.9763, 0.0255, 0.9623], ["O", 0.9918, 0.1558, 0.9113], ["Ge", 0.8509, 0.3869, 0.9455], ["O", 0.8775, 0.1288, 0.7114], ["Ge", 0.9939, 0.4836, 0.77], ["O", 0.2548, 0.929, 0.9169], ["O", 0.0112, 0.4854, 0.9634], ["Ge", 0.9986, 0.1801, 0.946], ["O", 0.3561, 0.9594, 0.8612], ["O", 0.5991, 0.9623, 0.6702], ["O", 0.1313, 0.7867, 0.6201], ["Ge", 0.8521, 0.0123, 0.6295], ["O", 0.679, 0.8963, 0.9656], ["O", 0.0011, 0.8329, 0.6672], ["Mg", 0.5222, 0.8485, 0.6366], ["O", 0.3869, 0.8389, 0.7446], ["O", 0.6967, 0.3457, 0.9623], ["O", 0.9903, 0.9993, 0.6166], ["Ge", 0.3806, 0.6931, 0.8236], ["Ge", 0.1336, 0.1618, 0.8022], ["O", 0.0435, 0.2131, 0.8257], ["O", 0.6576, 0.325, 0.6187], ["Ge", 0.377, 0.2074, 0.6517], ["Mg", 0.201, 0.7783, 0.8455], ["O", 0.1848, 0.0587, 0.8184], ["Mg", 0.1844, 0.8225, 0.7865], ["O", 0.3281, 0.5423, 0.7539], ["O", 0.0604, 0.1249, 0.7668], ["O", 0.8685, 0.8739, 0.8425], ["Mg", 0.5066, 0.5925, 0.7732], ["O", 0.3476, 0.6677, 0.9616], ["O", 0.2708, 0.9174, 0.694], ["O", 0.2878, 0.3094, 0.7885], ["O", 0.5794, 0.6324, 0.8671], ["O", 0.0706, 0.0166, 0.7119], ["Ge", 0.4411, 0.3112, 0.8023], ["Ge", 0.6532, 0.2356, 0.8959], ["Mg", 0.0495, 0.1674, 0.6899], ["Mg", 0.6128, 0.4711, 0.8564], ["O", 0.9935, 0.4681, 0.85], ["O", 0.5206, 0.683, 0.8087], ["O", 0.1964, 0.3358, 0.7096], ["O", 0.4428, 0.3079, 0.8387], ["Mg", 0.5107, 0.8266, 0.9435], ["Ge", 0.3606, 0.5133, 0.6315], ["O", 0.6222, 0.0362, 0.7215], ["Mg", 0.3137, 0.1095, 0.8498], ["O", 0.4655, 0.9811, 0.9585]]}, "structure_after_r2scan": {"lattice_angstrom": [[9.567, 5.524, 0.0], [-9.567, 5.524, 0.0], [0.0, 0.0, 48.316]], "sites_fractional": [["Ga", 0.0005, 0.4949, 0.5808], ["Ga", 0.1625, 0.8275, 0.5831], ["Ga", 0.003, 0.0001, 0.5792], ["Ga", 0.1716, 0.3356, 0.5813], ["Ga", 0.3357, 0.6676, 0.5804], ["Ga", 0.3334, 0.166, 0.5817], ["Ga", 0.5018, 0.5044, 0.5784], ["Ga", 0.6707, 0.8351, 0.5801], ["Ga", 0.5047, 0.0059, 0.5803], ["Ga", 0.6674, 0.3338, 0.58], ["Ga", 0.8359, 0.6679, 0.5819], ["Ga", 0.8387, 0.1677, 0.5793], ["N", 0.1675, 0.6645, 0.5683], ["N", 0.3317, 0.9957, 0.5688], ["N", 0.1698, 0.1684, 0.5676], ["N", 0.3352, 0.5028, 0.5663], ["N", 0.503, 0.8367, 0.568], ["N", 0.5003, 0.3342, 0.5676], ["N", 0.6724, 0.6698, 0.5673], ["N", 0.8349, 0.9993, 0.566], ["N", 0.671, 0.1703, 0.567], ["N", 0.835, 0.5008, 0.5681], ["N", 0.0012, 0.8311, 0.5676], ["N", 0.0053, 0.3326, 0.5667], ["Ga", 0.1668, 0.6667, 0.5276], ["Ga", 0.3323, 0.9988, 0.5278], ["Ga", 0.1674, 0.1676, 0.5273], ["Ga", 0.3328, 0.5001, 0.5266], ["Ga", 0.5004, 0.8338, 0.5272], ["Ga", 0.4996, 0.3329, 0.5271], ["Ga", 0.6684, 0.6677, 0.5269], ["Ga", 0.8335, 0.9999, 0.5264], ["Ga", 0.6674, 0.1672, 0.5267], ["Ga", 0.8338, 0.5005, 0.5274], ["Ga", 0.0002, 0.8326, 0.5273], ["Ga", 0.0013, 0.3334, 0.5269], ["N", 0.0, 0.5, 0.5137], ["N", 0.1667, 0.8333, 0.5137], ["N", 0.0, 0.0, 0.5137], ["N", 0.1667, 0.3333, 0.5137], ["N", 0.3333, 0.6667, 0.5137], ["N", 0.3333, 0.1667, 0.5137], ["N", 0.5, 0.5, 0.5137], ["N", 0.6667, 0.8333, 0.5137], ["N", 0.5, 0.0, 0.5137], ["N", 0.6667, 0.3333, 0.5137], ["N", 0.8333, 0.6667, 0.5137], ["N", 0.8333, 0.1667, 0.5137], ["Ga", 0.0, 0.5, 0.4732], ["Ga", 0.1667, 0.8333, 0.4732], ["Ga", 0.0, 0.0, 0.4732], ["Ga", 0.1667, 0.3333, 0.4732], ["Ga", 0.3333, 0.6667, 0.4732], ["Ga", 0.3333, 0.1667, 0.4732], ["Ga", 0.5, 0.5, 0.4732], ["Ga", 0.6667, 0.8333, 0.4732], ["Ga", 0.5, 0.0, 0.4732], ["Ga", 0.6667, 0.3333, 0.4732], ["Ga", 0.8333, 0.6667, 0.4732], ["Ga", 0.8333, 0.1667, 0.4732], ["N", 0.1667, 0.6667, 0.46], ["N", 0.3333, 1.0, 0.46], ["N", 0.1667, 0.1667, 0.46], ["N", 0.3333, 0.5, 0.46], ["N", 0.5, 0.8333, 0.46], ["N", 0.5, 0.3333, 0.46], ["N", 0.6667, 0.6667, 0.46], ["N", 0.8333, 1.0, 0.46], ["N", 0.6667, 0.1667, 0.46], ["N", 0.8333, 0.5, 0.46], ["N", 0.0, 0.8333, 0.46], ["N", 1.0, 0.3333, 0.46], ["Ga", 0.1667, 0.6667, 0.4194], ["Ga", 0.3333, 1.0, 0.4194], ["Ga", 0.1667, 0.1667, 0.4194], ["Ga", 0.3333, 0.5, 0.4194], ["Ga", 0.5, 0.8333, 0.4194], ["Ga", 0.5, 0.3333, 0.4194], ["Ga", 0.6667, 0.6667, 0.4194], ["Ga", 0.8333, 1.0, 0.4194], ["Ga", 0.6667, 0.1667, 0.4194], ["Ga", 0.8333, 0.5, 0.4194], ["Ga", 0.0, 0.8333, 0.4194], ["Ga", 1.0, 0.3333, 0.4194], ["N", 0.0, 0.5, 0.4062], ["N", 0.1667, 0.8333, 0.4062], ["N", 0.0, 0.0, 0.4062], ["N", 0.1667, 0.3333, 0.4062], ["N", 0.3333, 0.6667, 0.4062], ["N", 0.3333, 0.1667, 0.4062], ["N", 0.5, 0.5, 0.4062], ["N", 0.6667, 0.8333, 0.4062], ["N", 0.5, 0.0, 0.4062], ["N", 0.6667, 0.3333, 0.4062], ["N", 0.8333, 0.6667, 0.4062], ["N", 0.8333, 0.1667, 0.4062], ["Ga", 0.0, 0.5, 0.3657], ["Ga", 0.1667, 0.8333, 0.3657], ["Ga", 0.0, 0.0, 0.3657], ["Ga", 0.1667, 0.3333, 0.3657], ["Ga", 0.3333, 0.6667, 0.3657], ["Ga", 0.3333, 0.1667, 0.3657], ["Ga", 0.5, 0.5, 0.3657], ["Ga", 0.6667, 0.8333, 0.3657], ["Ga", 0.5, 0.0, 0.3657], ["Ga", 0.6667, 0.3333, 0.3657], ["Ga", 0.8333, 0.6667, 0.3657], ["Ga", 0.8333, 0.1667, 0.3657], ["N", 0.1667, 0.6667, 0.3524], ["N", 0.3333, 1.0, 0.3524], ["N", 0.1667, 0.1667, 0.3524], ["N", 0.3333, 0.5, 0.3524], ["N", 0.5, 0.8333, 0.3524], ["N", 0.5, 0.3333, 0.3524], ["N", 0.6667, 0.6667, 0.3524], ["N", 0.8333, 1.0, 0.3524], ["N", 0.6667, 0.1667, 0.3524], ["N", 0.8333, 0.5, 0.3524], ["N", 0.0, 0.8333, 0.3524], ["N", 1.0, 0.3333, 0.3524], ["H", 0.3333, 1.0, 0.3313], ["H", 0.1667, 0.1667, 0.3313], ["H", 0.3333, 0.5, 0.3313], ["H", 0.5, 0.8333, 0.3313], ["H", 0.6667, 0.6667, 0.3313], ["H", 0.6667, 0.1667, 0.3313], ["H", 0.8333, 0.5, 0.3313], ["H", 0.0, 0.8333, 0.3313], ["H", 1.0, 0.3333, 0.3313], ["Ga", 0.0015, 0.499, 0.0014], ["Ga", 0.1571, 0.8259, 0.9997], ["Ga", 0.9965, 0.0032, 0.0001], ["Ga", 0.1621, 0.3311, 0.9989], ["Ga", 0.334, 0.6695, 0.9988], ["Ga", 0.3284, 0.1597, 0.9982], ["Ga", 0.4975, 0.4996, 0.0059], ["Ga", 0.6654, 0.8425, 0.0006], ["Ga", 0.4933, 0.9963, 0.9977], ["Ga", 0.67, 0.3347, 0.9997], ["Ga", 0.8307, 0.6709, 0.0016], ["Ga", 0.8303, 0.165, 0.9991], ["N", 0.1668, 0.6653, 0.0137], ["N", 0.3272, 0.9944, 0.0124], ["N", 0.168, 0.1683, 0.0124], ["N", 0.3291, 0.4975, 0.0127], ["N", 0.4954, 0.835, 0.0136], ["N", 0.4985, 0.3308, 0.0119], ["N", 0.6622, 0.6692, 0.0136], ["N", 0.834, 0.0046, 0.0147], ["N", 0.6617, 0.163, 0.0121], ["N", 0.8344, 0.5041, 0.0134], ["N", 0.9978, 0.8378, 0.0138], ["N", 0.9982, 0.331, 0.014], ["Ga", 0.1671, 0.6669, 0.0536], ["Ga", 0.3328, 0.9986, 0.0529], ["Ga", 0.1668, 0.1669, 0.053], ["Ga", 0.3305, 0.4997, 0.0539], ["Ga", 0.499, 0.8341, 0.0534], ["Ga", 0.4996, 0.331, 0.0537], ["Ga", 0.6675, 0.6688, 0.0544], ["Ga", 0.834, 0.0014, 0.054], ["Ga", 0.666, 0.1647, 0.0529], ["Ga", 0.834, 0.5006, 0.0537], ["Ga", 0.0008, 0.8351, 0.0538], ["Ga", 0.9995, 0.3323, 0.0537], ["N", 0.0, 0.5, 0.067], ["N", 0.1667, 0.8333, 0.067], ["N", 0.0, 0.0, 0.067], ["N", 0.1667, 0.3333, 0.067], ["N", 0.3333, 0.6667, 0.067], ["N", 0.3333, 0.1667, 0.067], ["N", 0.5, 0.5, 0.067], ["N", 0.6667, 0.8333, 0.067], ["N", 0.5, 0.0, 0.067], ["N", 0.6667, 0.3333, 0.067], ["N", 0.8333, 0.6667, 0.067], ["N", 0.8333, 0.1667, 0.067], ["Ga", 0.0, 0.5, 0.1075], ["Ga", 0.1667, 0.8333, 0.1075], ["Ga", 0.0, 0.0, 0.1075], ["Ga", 0.1667, 0.3333, 0.1075], ["Ga", 0.3333, 0.6667, 0.1075], ["Ga", 0.3333, 0.1667, 0.1075], ["Ga", 0.5, 0.5, 0.1075], ["Ga", 0.6667, 0.8333, 0.1075], ["Ga", 0.5, 0.0, 0.1075], ["Ga", 0.6667, 0.3333, 0.1075], ["Ga", 0.8333, 0.6667, 0.1075], ["Ga", 0.8333, 0.1667, 0.1075], ["N", 0.1667, 0.6667, 0.1208], ["N", 0.3333, 1.0, 0.1208], ["N", 0.1667, 0.1667, 0.1208], ["N", 0.3333, 0.5, 0.1208], ["N", 0.5, 0.8333, 0.1208], ["N", 0.5, 0.3333, 0.1208], ["N", 0.6667, 0.6667, 0.1208], ["N", 0.8333, 1.0, 0.1208], ["N", 0.6667, 0.1667, 0.1208], ["N", 0.8333, 0.5, 0.1208], ["N", 0.0, 0.8333, 0.1208], ["N", 1.0, 0.3333, 0.1208], ["Ga", 0.1667, 0.6667, 0.1613], ["Ga", 0.3333, 1.0, 0.1613], ["Ga", 0.1667, 0.1667, 0.1613], ["Ga", 0.3333, 0.5, 0.1613], ["Ga", 0.5, 0.8333, 0.1613], ["Ga", 0.5, 0.3333, 0.1613], ["Ga", 0.6667, 0.6667, 0.1613], ["Ga", 0.8333, 1.0, 0.1613], ["Ga", 0.6667, 0.1667, 0.1613], ["Ga", 0.8333, 0.5, 0.1613], ["Ga", 0.0, 0.8333, 0.1613], ["Ga", 1.0, 0.3333, 0.1613], ["N", 0.0, 0.5, 0.1745], ["N", 0.1667, 0.8333, 0.1745], ["N", 0.0, 0.0, 0.1745], ["N", 0.1667, 0.3333, 0.1745], ["N", 0.3333, 0.6667, 0.1745], ["N", 0.3333, 0.1667, 0.1745], ["N", 0.5, 0.5, 0.1745], ["N", 0.6667, 0.8333, 0.1745], ["N", 0.5, 0.0, 0.1745], ["N", 0.6667, 0.3333, 0.1745], ["N", 0.8333, 0.6667, 0.1745], ["N", 0.8333, 0.1667, 0.1745], ["Ga", 0.0, 0.5, 0.215], ["Ga", 0.1667, 0.8333, 0.215], ["Ga", 0.0, 0.0, 0.215], ["Ga", 0.1667, 0.3333, 0.215], ["Ga", 0.3333, 0.6667, 0.215], ["Ga", 0.3333, 0.1667, 0.215], ["Ga", 0.5, 0.5, 0.215], ["Ga", 0.6667, 0.8333, 0.215], ["Ga", 0.5, 0.0, 0.215], ["Ga", 0.6667, 0.3333, 0.215], ["Ga", 0.8333, 0.6667, 0.215], ["Ga", 0.8333, 0.1667, 0.215], ["N", 0.1667, 0.6667, 0.2283], ["N", 0.3333, 1.0, 0.2283], ["N", 0.1667, 0.1667, 0.2283], ["N", 0.3333, 0.5, 0.2283], ["N", 0.5, 0.8333, 0.2283], ["N", 0.5, 0.3333, 0.2283], ["N", 0.6667, 0.6667, 0.2283], ["N", 0.8333, 1.0, 0.2283], ["N", 0.6667, 0.1667, 0.2283], ["N", 0.8333, 0.5, 0.2283], ["N", 0.0, 0.8333, 0.2283], ["N", 1.0, 0.3333, 0.2283], ["H", 0.3333, 1.0, 0.2494], ["H", 0.1667, 0.1667, 0.2494], ["H", 0.3333, 0.5, 0.2494], ["H", 0.5, 0.8333, 0.2494], ["H", 0.6667, 0.6667, 0.2494], ["H", 0.6667, 0.1667, 0.2494], ["H", 0.8333, 0.5, 0.2494], ["H", 0.0, 0.8333, 0.2494], ["H", 1.0, 0.3333, 0.2494], ["O", 0.7694, 0.259, 0.6602], ["Ge", 0.6032, 0.1853, 0.7861], ["Mg", 0.6355, 0.4856, 0.6372], ["O", 0.5494, 0.4454, 0.7876], ["O", 0.6929, 0.3814, 0.8785], ["O", 0.6367, 0.0894, 0.8773], ["O", 0.5382, 0.0218, 0.6189], ["O", 0.0445, 0.7698, 0.8718], ["O", 0.8449, 0.1527, 0.617], ["O", 0.3462, 0.5365, 0.906], ["O", 0.9784, 0.3542, 0.7453], ["O", 0.4949, 0.1744, 0.9152], ["O", 0.9701, 0.3775, 0.8007], ["O", 0.2393, 0.5032, 0.8161], ["O", 0.3019, 0.7815, 0.8103], ["O", 0.2016, 0.1179, 0.6696], ["Mg", 0.6571, 0.7709, 0.8367], ["O", 0.8124, 0.2955, 0.9134], ["O", 0.1511, 0.3623, 0.8651], ["Ge", 0.9797, 0.7081, 0.6416], ["Mg", 0.1904, 0.5173, 0.9421], ["O", 0.8671, 0.0202, 0.6651], ["O", 0.3452, 0.5458, 0.6671], ["Ge", 0.5426, 0.9165, 0.7529], ["O", 0.149, 0.3267, 0.9598], ["Ge", 0.1124, 0.9101, 0.8967], ["Mg", 0.4576, 0.9955, 0.6936], ["O", 0.6851, 0.8591, 0.619], ["O", 0.8592, 0.2026, 0.961], ["O", 0.5915, 0.7887, 0.755], ["O", 0.5144, 0.5381, 0.6163], ["Ge", 0.0754, 0.3886, 0.8307], ["O", 0.2827, 0.6614, 0.8599], ["Ge", 0.73, 0.9795, 0.6913], ["O", 0.6734, 0.2744, 0.754], ["O", 0.8589, 0.5216, 0.7791], ["Ge", 0.9335, 0.4059, 0.6503], ["Ge", 0.1358, 0.9509, 0.6866], ["O", 0.6095, 0.0279, 0.7809], ["O", 0.9917, 0.4554, 0.6173], ["Ge", 0.0335, 0.9634, 0.7488], ["O", 0.3667, 0.6694, 0.6187], ["O", 0.1127, 0.7765, 0.9632], ["O", 0.0475, 0.7483, 0.8183], ["Ge", 0.2124, 0.519, 0.883], ["O", 0.097, 0.5202, 0.9068], ["Mg", 0.7868, 0.2071, 0.7346], ["O", 0.3341, 0.1392, 0.6184], ["Ge", 0.4885, 0.9267, 0.8699], ["O", 0.624, 0.5771, 0.7399], ["O", 0.8608, 0.829, 0.7517], ["O", 0.9669, 0.8382, 0.92], ["Ge", 0.9255, 0.7513, 0.8404], ["O", 0.3203, 0.1365, 0.9607], ["O", 0.9296, 0.5558, 0.6623], ["O", 0.16, 0.0643, 0.8795], ["O", 0.121, 0.6308, 0.7627], ["Ge", 0.6177, 0.1764, 0.6395], ["O", 0.8869, 0.5516, 0.9258], ["Ge", 0.7036, 0.7525, 0.734], ["O", 0.6773, 0.2718, 0.8158], ["O", 0.4268, 0.1477, 0.788], ["Ge", 0.9618, 0.7107, 0.9438], ["O", 0.7881, 0.5785, 0.84], ["Mg", 0.9137, 0.482, 0.8871], ["Ge", 0.3787, 0.0513, 0.9391], ["O", 0.6245, 0.7239, 0.9242], ["O", 0.826, 0.7035, 0.9643], ["O", 0.8221, 0.6458, 0.6213], ["Mg", 0.8431, 0.451, 0.8209], ["Mg", 0.6856, 0.4623, 0.7601], ["O", 0.2158, 0.6093, 0.7075], ["Ge", 0.2586, 0.6414, 0.7428], ["O", 0.2151, 0.3592, 0.6187], ["O", 0.4831, 0.1412, 0.6642], ["O", 0.6942, 0.8101, 0.7009], ["O", 0.0456, 0.3696, 0.6703], ["Ge", 0.5173, 0.6732, 0.8963], ["O", 0.4829, 0.8228, 0.8995], ["Ge", 0.2024, 0.4644, 0.6901], ["Mg", 0.8, 0.8499, 0.9427], ["Mg", 0.1521, 0.3231, 0.7512], ["O", 0.5314, 0.847, 0.8437], ["O", 0.153, 0.9241, 0.7595], ["O", 0.4609, 0.3771, 0.6579], ["Mg", 0.0538, 0.162, 0.8744], ["O", 0.9745, 0.0218, 0.9624], ["O", 0.9825, 0.1462, 0.9116], ["Ge", 0.8481, 0.3856, 0.9452], ["O", 0.8587, 0.1142, 0.7112], ["Ge", 0.9735, 0.4651, 0.7704], ["O", 0.2494, 0.9216, 0.9173], ["O", 0.0088, 0.4826, 0.9633], ["Ge", 0.9948, 0.1758, 0.9461], ["O", 0.348, 0.9512, 0.8613], ["O", 0.5858, 0.9525, 0.6706], ["O", 0.1248, 0.7809, 0.6201], ["Ge", 0.8492, 0.0058, 0.6294], ["O", 0.6762, 0.8912, 0.9653], ["O", 0.9918, 0.824, 0.6677], ["Mg", 0.5159, 0.8452, 0.6364], ["O", 0.3628, 0.8227, 0.7476], ["O", 0.6953, 0.3436, 0.9626], ["O", 0.9846, 0.9873, 0.6167], ["Ge", 0.371, 0.6828, 0.8236], ["Ge", 0.1139, 0.1446, 0.8031], ["O", 0.0299, 0.2013, 0.8269], ["O", 0.6482, 0.3242, 0.6189], ["Ge", 0.3634, 0.2019, 0.6519], ["Mg", 0.1936, 0.7706, 0.845], ["O", 0.1677, 0.0447, 0.8197], ["Mg", 0.1732, 0.8079, 0.786], ["O", 0.3074, 0.5246, 0.7545], ["O", 0.0374, 0.1081, 0.7679], ["O", 0.8594, 0.8622, 0.8415], ["Mg", 0.4871, 0.5743, 0.7733], ["O", 0.3463, 0.6639, 0.9617], ["O", 0.2611, 0.913, 0.6945], ["O", 0.268, 0.2901, 0.7888], ["O", 0.5685, 0.6232, 0.8667], ["O", 0.0556, 0.0065, 0.7125], ["Ge", 0.4219, 0.2932, 0.8024], ["Ge", 0.6468, 0.229, 0.8959], ["Mg", 0.0337, 0.157, 0.6902], ["Mg", 0.6006, 0.4607, 0.8561], ["O", 0.9821, 0.4561, 0.8503], ["O", 0.5097, 0.6716, 0.8084], ["O", 0.1814, 0.3242, 0.7099], ["O", 0.4291, 0.2966, 0.8388], ["Mg", 0.5081, 0.8225, 0.9431], ["Ge", 0.3555, 0.5086, 0.6323], ["O", 0.6009, 0.0189, 0.7225], ["Mg", 0.3036, 0.0994, 0.8501], ["O", 0.462, 0.9762, 0.9586]]}, "definitions": "The barrier for holes is the channel's valence edge less the insulator's, and that for electrons is the insulator's conduction edge less the channel's. By our own rule, the glass's valence edge passes over one filled level for every 20 anions, which in oxides usually puts it 0.2 to 0.7 eV under the highest, and with nitrogen can put it further. Its conduction edge passes over up to as many empty levels that are spread over fewer than ten atoms.", "notes_on_the_results": {"known_limit": "Against 12 measured cases on GaN and SiC, ten of this method's conduction edges were within about 0.8 eV, as often high as low. MgO's was about 3 eV too low, and that of an oxide of Al and Ti 1.5 eV too high. So a change in the barrier for electrons between insulators was no better than predicting none. "}, "run_times": ["r²SCAN and HSE06 on the channel's crystal (4 atoms): 11 s on 16 vCPUs (Intel Xeon).", "melt, quench and vibrations of the glass with PET-MAD, 6 runs (117 atoms): 1,031 to 1,097 s each on 4 vCPUs (Intel Xeon).", "r²SCAN relaxation of the glass in the DFT code, 6 runs (117 atoms): 153 to 381 s each on 16 vCPUs (AMD EPYC, Intel Xeon).", "levels of the glass in the DFT code, once with HSE06 and twice with dielectric-dependent PBE0, 6 runs (117 atoms): 289 to 491 s each on 16 vCPUs (AMD EPYC).", "melt and quench of the insulator on the channel with PET-MAD, 10 runs (302 atoms): 1,210 to 2,811 s each on 16 vCPUs (AMD EPYC).", "r²SCAN relaxation of the stack in the DFT code, 10 runs (392 atoms): 308 to 694 s each on 16 vCPUs (AMD EPYC, Intel Xeon)."]}